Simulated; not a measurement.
{"formula": "MgMn4P2", "space_group": "Cmmm", "property": "relaxed structure and formation energy", "method": {"name": "r²SCAN", "program": "dft", "known_error": "On magnetic metals in our tests, it missed measured formation enthalpies by 0.08 eV per atom and volumes by 2% on average. Its competing phases and elements may have used any of our builds. Put on one zero, their energies agreed within 0.13 meV per atom in nine of ten, but about one magnetic run in fifty ended in another state."}, "notes": ["A learned potential took the relaxation's first steps, and DFT finished it. No distortion of lower symmetry was looked for, except any that an order of spins or orbitals brings, so the crystal may be unstable against one.", "The hull is built from a list of measured and predicted phases of these elements, in the same method. Most of those were relaxed by a learned potential and then loosely by DFT, which in a few left the potential's cell as it was.", "In our tests the cohesive energies of 22 transition metals missed by 0.4 eV per atom on average, and a compound carries its elements' errors in proportion.", "The states at the Fermi level are averaged over about 0.1 eV.", "A label such as Mn1 counts that element's sites, in the structure's order.", "Our list of phases has no other structure of this formula, so none was compared.", "r²SCAN can give a metal moments that are too large, or that the real one lacks, and can choose the wrong order.", "r²SCAN's large moments on Mn made several metals' volumes over 5% too large in our tests."], "structure": {"cell": {"a": 4.024, "b": 12.859, "c": 4.029}, "sites": [["Mg", "2a", 0, 0, 0], ["Mn", "4i", 0, 0.3162, 0], ["Mn", "4j", 0, 0.1829, 0.5], ["P", "4j", 0, 0.4128, 0.5]], "relaxed_in": "r²SCAN", "before_relaxation": {"source": "a guess, made by putting other elements into a known structure and scaling its cell", "space_group": "Cmmm", "cell": {"a": 3.796, "b": 12.968, "c": 3.766}, "sites": [["Mg", "2a", 0, 0, 0], ["Mn", "4i", 0, 0.3014, 0], ["Mn", "4j", 0, 0.1949, 0.5], ["P", "4j", 0, 0.4025, 0.5]]}}, "values": {"formation_energy_eV_per_atom": -0.338, "energy_above_hull_meV_per_atom": 175, "cohesive_energy_eV_per_atom": 3.39, "band_gap_eV": 0.0, "states_at_fermi_level_per_eV_per_atom": 0.28, "unenhanced_sommerfeld_coefficient_mJ_per_K2_per_mol_of_atoms": 0.67, "density_g_per_cm3": 4.88, "volume_Å3_per_atom": 14.89, "magnetic_order": "antiferromagnetic", "kind_of_order_is_decided_in_this_method": true, "net_moment_μB_per_formula_unit": 0.0, "dimensions_of_bonding": 3, "is_polar": false, "nearest_neighbours_Å": {"P–P": 2.24, "Mn–P": 2.36, "Mg–P": 3.06}, "neighbours": {"Mg": "8 P at 3.06 Å", "Mn1": "2 P at 2.37 Å (117° apart) and 8 Mn (4 at 2.64 and 4 at 2.85 Å)", "Mn2": "2 P at 2.36 Å (117° apart) and 8 Mn (2 at 2.64, 2 at 2.65 and 4 at 2.85 Å) [1 more P at 2.96 Å]", "P": "1 P at 2.24 Å, 4 Mn (2 at 2.36 and 2 at 2.37 Å) and 4 Mg at 3.06 Å"}, "shortest_distances_of_other_pairs_Å": {"Mg–Mn": 3.1}, "lowest_mixture_of_other_formulas": [{"formula": "Mn2P", "space_group": "Pnma", "share_of_atoms": 0.571, "formation_energy_eV_per_atom": -0.553, "structure_is_by_analogy": true}, {"formula": "Mg3P2", "space_group": "Ia-3", "share_of_atoms": 0.238, "formation_energy_eV_per_atom": -0.824, "structure_is_from": "the Materials Project"}, {"formula": "Mn", "share_of_atoms": 0.191}], "energy_above_that_mixture_meV_per_atom": 175}, "notes_on_the_results": {"notes": ["Through its 8 P, Mg shares faces with 4 Mg, and edges with 4 Mg. That count leaves out Mn.", "The formation energy is relative to hcp Mg, antiferromagnetic δ-Mn (lower in r²SCAN than its usual form) and black P (measured enthalpies usually start from red P or else from white P, which lies higher).", "The Mn₂P in the mixture lies 18 meV per atom below a measured form, which is in space group P-62m (COD 1539073).", "It has no gap, as the valence and conduction bands overlap, by at least 0.55 eV."]}, "run_times": {"relaxation_and_ground_state": ["The learned potential PET-OMat, first guess at the structure, which DFT may not use (7 atoms): 8 s on 4 vCPUs (Intel Xeon).", "r²SCAN single point (7 atoms, 100 k-points, spin-polarised): 3.0 min on 4 vCPUs (AMD EPYC).", "r²SCAN relaxation, 6 runs (spin-polarised): from 9 s (7 atoms, 400 k-points, 2 steps) to 30 s (14 atoms, 225 k-points, 9 steps) on 16 vCPUs (AMD EPYC), summing to 2.1 min.", "r²SCAN single point, 20 runs (spin-polarised, light settings): from 10 s (7 atoms, 336 k-points) to 19 s (14 atoms, 168 k-points) on 4 vCPUs (AMD EPYC), summing to 4.4 min.", "r²SCAN single point, 17 runs (spin-polarised): from 6 s (14 atoms, 168 k-points, light settings) to 13 s (7 atoms, 864 k-points) on 16 vCPUs (AMD EPYC), summing to 2.9 min.", "r²SCAN single point with band energies, 4 runs (7 atoms, 864 k-points, spin-polarised): from 16 s (bands at 17 k-points) to 36 s (bands at 579 k-points) on 16 vCPUs (AMD EPYC), summing to 1.8 min.", "Together these used 2.3 vCPU-hours."]}}